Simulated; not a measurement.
{"title": "K dissolved in ZrC", "series": ["Guests in ZrC, on the Zr site", "K in conducting carbides, on a metal's site"], "method": "Plane-wave PAW DFT in our DFT code, in a neutral periodic cell of the ideal crystal, of fixed size, at 0 K, with no zero-point energy or spin–orbit coupling. The learned potentials PET-MAD-S 1.6 and PET-OMat-S 1.0 proposed starting structures, and give none of the values. r²SCAN relaxed them with quicker settings: a 2×2×2 k-mesh, a smearing of 0.2 eV, coarser grids, larger cores for a host's late metals, and plane waves that fade out around 390 eV. r²SCAN's energies are single points at those structures, on a 5×5×5 mesh (interpolated from a coarser one) with that cutoff at 390 eV and a search for lower electronic and magnetic states, and are extrapolated from a smearing of 0.1 eV to none. PBEsol, RPBE and optB86b-vdW gave single points on the coarse mesh, with spin only where r²SCAN has moments and with those structures stretched to each one's own lattice, and take r²SCAN's correction for the mesh.", "definitions": "A solution energy is that of putting one guest atom in the crystal, and is positive where that costs energy. The guest comes from body-centred cubic K. A removed host atom goes to a reservoir at either of two limits. Each is where the host meets that pure element (hexagonal close-packed Zr; diamond) or, if that comes first, where the other element's vacancies cost nothing. Each method has its own limits, which are named as in r²SCAN. These are outer bounds, which ignore antisites, the host's other compounds and any that the guest would form. A relaxation volume is by how much the defect would swell a free crystal, from the cell's pressure. The strain energy is roughly what that swelling would take off the solution energy, and hasn't been taken off. A route's highest saddle includes the making of any vacancy, and so is its activation energy in equilibrium, along its easiest direction. Routes and sites that aren't listed aren't compared, and may be lower.", "known_errors": "These solution energies haven't been checked against measurements. In compounds, activation energies were on average 51% off the measured ones, and 9 of 10 were too high. That misses our mark for the values. In tests, a final mesh 1.6 times as dense moved 9 solution energies by 0.03 eV on average (0.9% of their size, and 0.06 eV at most). Cells of twice the size moved 15 solution energies by 0.05 eV on average (1.4% of their size, and 0.19 eV at most). VASP in our DFT code's place moved 9 solution energies by 0.01 eV on average (0.3% of their size, and 0.03 eV at most).", "doubts": ["Some of these results are doubtful; see the notes after them."], "host": {"name": "ZrC", "structure": "rock salt", "space_group": "Fm-3m (225)", "r²SCAN lattice constants, Å": [4.712, 4.712, 4.712], "r²SCAN bulk modulus, GPa": 230, "supercell": "128 sites, at least 13.33 Å from their images", "formation energy, eV per atom": {"r²SCAN": -1.06, "PBEsol": -0.93, "RPBE": -0.92, "optB86b-vdW": -0.99}, "r²SCAN mean Bader charges, e": {"Zr": 2.0, "C": -2.0}, "r²SCAN chemical potentials, in eV from the pure elements'": {"Zr-rich (where C vacancies cost nothing)": {"Zr": -0.98, "C": -1.14}, "C-rich": {"Zr": -2.13, "C": 0.0}}}, "sites": {"on the Zr site": {"solution energy, eV": {"against pure Zr": {"r²SCAN": 9.71, "PBEsol": 9.61, "RPBE": 9.52, "optB86b-vdW": 9.3}, "Zr-rich (where C vacancies cost nothing)": {"r²SCAN": 8.72, "PBEsol": 8.71, "RPBE": 8.55, "optB86b-vdW": 8.51}, "C-rich": {"r²SCAN": 7.58, "PBEsol": 7.74, "RPBE": 7.68, "optB86b-vdW": 7.32}}, "agreement": "r²SCAN, PBEsol, RPBE and optB86b-vdW put its value against pure Zr from 9.30 to 9.71 eV, a spread of 4% of r²SCAN's value.", "in r²SCAN": {"guest's nearest atoms' distances, Å": {"C": [2.53, 2.53, 2.53, 2.53, 2.53, 2.53]}, "guest's Bader charge, e": 0.6, "guest's Bader volume, Å³": 12.9, "guest's moment, μB": 0.0, "relaxation volume, Å³": 8.8, "those distances in the perfect crystal, Å": {"C": [2.36, 2.36, 2.36, 2.36, 2.36, 2.36]}, "guest's distance from the site, Å": 0.0, "largest move of a host atom, Å": 0.17, "strain energy of the fixed cell, eV": 0.03, "atoms around the guest (x y z from it, Å)": "C 0.00 -2.53 0.00; C -2.53 0.00 0.00; C 0.00 0.00 2.53; C 0.00 0.00 -2.53; C 0.00 2.53 0.00; C 2.53 0.00 0.00; Zr -2.36 2.36 0.00; Zr -2.36 0.00 2.36; Zr 0.00 -2.36 2.36; Zr 0.00 2.36 -2.36; Zr 2.36 -2.36 0.00; Zr 2.36 0.00 -2.36; Zr -2.36 0.00 -2.36; Zr -2.36 -2.36 0.00; Zr 2.36 0.00 2.36; Zr 0.00 2.36 2.36; Zr 0.00 -2.36 -2.36; Zr 2.36 2.36 0.00"}}}, "compared": {"Zr-rich (where C vacancies cost nothing)": {"each route's highest saddle over the guest on its lowest site, eV": {"by Zr vacancies": {"r²SCAN": 7.52, "PBEsol": 7.94, "RPBE": 6.86, "optB86b-vdW": 8.04}}}, "C-rich": {"each route's highest saddle over the guest on its lowest site, eV": {"by Zr vacancies": {"r²SCAN": 6.38, "PBEsol": 6.97, "RPBE": 5.98, "optB86b-vdW": 6.85}}}}, "notes_on_the_results": {"doubts": ["The route by Zr vacancies has doubts, which its own record lists."]}, "run_times": ["r²SCAN relaxation of the perfect supercell, in our DFT code (128 atoms): 56 s on 16 vCPUs (AMD EPYC).", "r²SCAN single points at the full cutoff, on the fine mesh with a search for lower electronic states, and on the coarse mesh, in our DFT code (128 atoms): 667 s on 16 vCPUs (AMD EPYC).", "single points in PBEsol, RPBE, optB86b-vdW, in our DFT code (128 atoms): 83 s on 8 vCPUs (AMD EPYC).", "relaxations of a reference crystal or molecule in each functional, in our DFT code, 8 runs (2 to 8 atoms): 4 to 15 s each on 8 vCPUs (AMD EPYC).", "a search for single sites' forms with the learned potential PET-OMat-S 1.0, which only proposes structures (128 atoms): 62 s on 4 vCPUs (AMD EPYC).", "r²SCAN relaxations of one site, in our DFT code (128 atoms): 102 s on 8 vCPUs (AMD EPYC 9755).", "r²SCAN single points at the full cutoff, on the fine mesh with a search for lower electronic states, and on the coarse mesh, in our DFT code (128 atoms): 26 s on one H100.", "single points in PBEsol, RPBE, optB86b-vdW, in our DFT code (128 atoms): 16 s on one H100."]}